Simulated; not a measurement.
{"formula": "Li2(BF4)F", "space_group": "I4_1/amd", "property": "lattice thermal conductivity", "of": {"temperature_K": 600}, "method": {"name": "the phonons' Boltzmann equation with three-phonon, four-phonon and isotope scattering, and wave-like tunnelling between branches, on forces from r²SCAN", "program": "The DFT code, phono3py 4.13 and FourPhonon 1.3, with our own scripts for the force constants", "known_error": "In our tests near 300 K, some in PBEsol, crystals that were too anharmonic for this method or had imaginary modes came out at 0.3 to 4 times the measured value."}, "notes": ["The crystal is taken as perfectly ordered, and any mixing of its elements on one kind of site, as in a solid solution, would usually lower the conductivity, and greatly if their masses differ widely.", "An element's sites are numbered in the order in which the structure lists them.", "Wavevectors q are in the reciprocal axes of the conventional cell.", "The remaining notes are on the crystal's structure and ground state.", "The gap of a halide in r²SCAN is typically 25 to 35% too narrow, by our tests."], "caution": "Some of these results are doubtful; see the notes after them.", "structure": {"origin_choice": 2, "cell": {"a": 5.171, "c": 11.841}, "sites": [["Li", "8c", 0, 0, 0], ["B", "4b", 0, 0.25, 0.375], ["F", "4a", 0, 0.75, 0.125], ["F", "16h", 0, 0.0275, 0.3079]], "relaxed_in": "r²SCAN", "starting_structure": "a calculated one from the Materials Project"}, "values": {"conductivity_W_per_m_K": null}, "ground_state": {"method": "r²SCAN", "program": "dft", "energy_above_hull_meV_per_atom": 29, "magnetic_order": "none"}, "notes_on_the_results": {"notes": ["The conductivity isn't settled, since at 600 K the calculated widths of its phonons are on average 42.4% of their frequencies, counting none as over 100%, and we trust this perturbation theory only up to 8%. Without four-phonon scattering, whose calculated rates are unsure once they are so high, the mean width would be 17.5%. The fitted force constants give no imaginary phonon.", "The solution itself came to 1.17 W/(m K), as a mean over directions. That and the figures below may be far off, and count as no values. In our tests, crystals that were too anharmonic mostly came out at 0.4 to 0.9 times their measured conductivities, but CuI at 4 times. The force constants were fitted to the forces in 68 randomly displaced supercells, with Born charges found by perturbation theory with r²SCAN.", "By direction, the solution came to 1.22 W/(m K) in the plane of a and b, and 1.07 along c.", "The heat capacity is 3.75 MJ/(m³ K). In displacements as large as classical thermal motion's, the cubic forces are 22% of the harmonic ones. The strongest bonds set that figure, which says little of a loosely held atom. Over all the modes, most of which carry little heat, the phonons' widths are on average 42.4% of their frequencies, and would be 17.5% without four-phonon scattering. Four-phonon collisions make 52% of the scattering of those that carry the heat.", "Half of the heat is carried by phonons below 103 cm⁻¹, and nine tenths below 519, in a spectrum that reaches 1182 and whose widest gap runs from 799 to 1031. Half is carried by free paths of over 0.29 nm, in modes that hold 2.2% of the heat capacity. Half is carried by phonons that are faster than 2.6 km/s, and half by those that live longer than 0.13 ps. These medians follow whichever modes still carry the heat, so more scattering can raise them.", "By frequency, in steps of 200 cm⁻¹ from zero, the shares of the heat are 68, 14, 10, 0, 0 and 8%. By branch, counted from the lowest at each wavevector, the first 6 carry 7, 17, 3, 8, 10 and 3%, and the other 42 together 52%.", "These are the 8 modes with the largest shares of the heat on this mesh of 486 wavevectors, each with its number of equivalent wavevectors, its frequency, speed and lifetime, and their joint share: branch 2 at q = (1/9, 0, 0), ×4, 26 cm⁻¹, 3.6 km/s, 2.9 ps, 7.9%; branch 2 at q = (1/9, 1/9, 0), ×4, 36 cm⁻¹, 3.5 km/s, 2.7 ps, 6.4%; branch 4 at q = (1/9, 0, 0), ×4, 43 cm⁻¹, 5.8 km/s, 0.65 ps, 4.6%; branch 5 at q = (0, 0, 1/3), ×2, 57 cm⁻¹, 5.8 km/s, 0.64 ps, 3.2%; branch 1 at q = (1/9, 0, 0), ×4, 22 cm⁻¹, 3.0 km/s, 1.6 ps, 2.9%; branch 5 at q = (1/9, 1/9, 0), ×4, 56 cm⁻¹, 5.2 km/s, 0.42 ps, 2.1%; branch 5 at q = (1/9, 0, 1/3), ×8, 65 cm⁻¹, 3.2 km/s, 0.32 ps, 1.4%; branch 1 at q = (1/9, 1/9, 0), ×4, 36 cm⁻¹, 3.3 km/s, 0.59 ps, 1.2%. The modes nearest Γ also stand for the longer waves that the mesh misses, so their shares, and those of the lowest frequencies, depend on the mesh. The four-phonon rates are sampled at random, so the lifetime and share of a mode that is scattered mostly that way can be far off.", "It would be 40% higher without four-phonon scattering, the same with one isotope of each element, and the same by relaxation times. Tunnelling between modes gives 86% of it, or 1.0 W/(m K), which is left out of the shares of the heat above. In grains of 100 nm, whose walls scatter every phonon, it is 1.16 W/(m K), or 99% as much. That includes 1.0 W/(m K) of tunnelling, which was calculated again with the walls' scattering added to the modes' widths. Of the heat in those grains, tunnelling aside, half is carried below 105 cm⁻¹ and nine tenths below 523, and the lowest three branches carry 26%. With tunnelling, the conductivity within such a grain is 1.21 W/(m K) along a, 1.21 along b and 1.07 along c. Tunnelling isn't calculated again for the mean values without four-phonon scattering and with one isotope of each element, but is held at 1.0 W/(m K).", "By the fitted force constants, the lowest optical mode at Γ is 36 cm⁻¹, with 97% of its kinetic energy on F (96% on F2); and the lowest mode of the waves that double the cell, at the zone-boundary point q = (0, 0, 1), is 37 cm⁻¹, with 98% of its kinetic energy on F (96% on F2). Under 40 cm⁻¹ the fit can be off by tens of cm⁻¹, and can hide a weak instability. A mode can be low because its atoms are heavy, so these shares needn't show which atom is held most loosely.", "At 600 K its phonons are strongly damped. Heat then also shifts their frequencies, which is left out, and can change the value by a third or more. The widths and the four-phonon share may be too high, and the conductivity too low, since the crystal has stiff bonds, with phonons up to 1182 cm⁻¹, and where such bonds swing, as in a molecular ion, this method can overstate four-phonon scattering.", "A separate calculation of its harmonic spectrum, by frozen waves, found no imaginary mode at its own wavevectors."]}, "run_times": {"this_property": ["Drawing of randomly displaced supercells: 2 s on 4 vCPUs (AMD EPYC).", "r²SCAN single point, 42 runs: from 5 s (48 atoms, 18 k-points) to 11 s (80 atoms, 12 k-points) on 16 vCPUs (AMD EPYC), summing to 5.2 min.", "r²SCAN single point, 30 runs: from 9 s (64 atoms, 4 k-points) to 16 s (48 atoms, 12 k-points) on 4 vCPUs (AMD EPYC), summing to 6.4 min.", "r²SCAN DFPT permittivity and Born charges with their ground state (16 atoms, 75 k-points, further k-points of its own for the field's response): 8 s on 16 vCPUs (AMD EPYC).", "phono3py and FourPhonon, phonon Boltzmann transport with three-phonon scattering and randomly sampled four-phonon processes, after a fit of force constants to given forces (16 atoms, 486 three-phonon q-points): 3.1 min on 16 vCPUs (AMD EPYC).", "Together these used 2.7 vCPU-hours."]}}